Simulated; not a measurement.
{"series": "Interstitial O at the dislocations of GaP", "what_changes": "the dislocation", "about": "These values are gathered from the members' own records, and the series may have further members that aren't given here. A pair of members is compared in the methods that have both. The methods disagree on it if two put it in opposite orders, each by more than any stated margin, and it's otherwise too close to tell if one is within that margin. Signs are counted likewise. A percentage is null where the mean size is within the margin. Agreement between methods doesn't show that they're right.", "quantities": [{"quantity": "the binding energy at the best place found, with the Fermi level at mid-gap unless a note says otherwise, in eV (positive for attraction)", "methods_and_checks": ["Plane-wave PAW DFT, on periodic arrays of dislocations 1 to 4 nm apart. r²SCAN relaxed the structures, and the other methods are single points. This kind of calculation missed its small check against measurements. In Si, r²SCAN binds neutral O 44% and neutral B 90% more strongly than measured, and neutral Au 53% more weakly, though measurements average over sites. A weaker check of sites, mostly against images of nitride alloys, passed with 9 of 10: in eight cases in GaN, AlN and diamond (four from one experiment) r²SCAN puts the solute on the observed side of the core, as its size alone would, and in GaN it picks the dislocation that gathers more Al, but not the one that gathers more Mg. Binding energies in other hosts, and the charge levels, are unchecked."], "members": [{"member": "90° Shockley partial (Ga core; double period)", "r²SCAN": 1.08, "HSE06": 1.08, "dielectric-dependent r²SCAN hybrid": 1.11}, {"member": "90° Shockley partial (P core; double period)", "note": "In r²SCAN the clean cell would itself take up charge at that Fermi level, so the neutral line isn't the true reference there.", "r²SCAN": 1.31, "HSE06": 1.33, "dielectric-dependent r²SCAN hybrid": 1.34}, {"member": "30° Shockley partial (Ga core)", "r²SCAN": 0.93, "HSE06": 0.92, "dielectric-dependent r²SCAN hybrid": 0.95}, {"member": "30° Shockley partial (P core)", "r²SCAN": 0.95, "HSE06": 0.96, "dielectric-dependent r²SCAN hybrid": 0.98}, {"member": "perfect 60° dislocation (Ga core)", "r²SCAN": 1.9, "HSE06": 1.85, "dielectric-dependent r²SCAN hybrid": 1.93}, {"member": "perfect 60° dislocation (P core)", "r²SCAN": 1.2, "HSE06": 1.2, "dielectric-dependent r²SCAN hybrid": 1.23}, {"member": "Lomer edge dislocation (Ga core)", "note": "Its record lists doubts.", "r²SCAN": 1.55, "HSE06": 1.58, "dielectric-dependent r²SCAN hybrid": 1.59}, {"member": "Lomer edge dislocation (P core)", "note": "Its record lists doubts.", "r²SCAN": 1.35, "HSE06": 1.37, "dielectric-dependent r²SCAN hybrid": 1.38}, {"member": "perfect screw dislocation (glide set)", "r²SCAN": 1.94, "HSE06": 1.91, "dielectric-dependent r²SCAN hybrid": 1.98}], "agreement": {"margin": 0.03, "all methods": {"on_each_member's_sign": {"agree": 9, "disagree": 0}, "on_each_pair's_order": {"agree": 35, "disagree": 0, "too_close_to_tell": 1}}, "HSE06 against r²SCAN": {"on_each_member's_sign": {"agree": 9, "disagree": 0}, "on_each_pair's_order": {"agree": 35, "disagree": 0, "too_close_to_tell": 1}, "mean_difference": -0.00111, "mean_absolute_difference_as_percent_of_the_mean_size": 1.4, "mean_absolute_difference_in_changes_between_members_as_percent_of_their_mean_size": 6.8}, "dielectric-dependent r²SCAN hybrid against r²SCAN": {"on_each_member's_sign": {"agree": 9, "disagree": 0}, "on_each_pair's_order": {"agree": 35, "disagree": 0, "too_close_to_tell": 1}, "mean_difference": 0.0311, "mean_absolute_difference_as_percent_of_the_mean_size": 2.3, "mean_absolute_difference_in_changes_between_members_as_percent_of_their_mean_size": 1.4}}}]}